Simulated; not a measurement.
{"formula": "Sc4AsTe3", "space_group": "Cmmm", "property": "orbital make-up of the electronic states", "method": {"name": "r²SCAN, with Löwdin's projections of the states", "program": "our DFT code", "known_error": "In our tests on 61 crystals, our DFT code and VASP agreed within 0.05 eV on a centre and 1 point on a share nine times in ten, but another choice of orbitals often changes a share by 10 to 60% of itself, and typically moves a centre by 0.1 eV, or by 0.3 for an early metal's d and 0.7 for a metal's p."}, "notes": ["Our DFT code projects the states on free atoms' orbitals, made orthogonal by Löwdin's method, and our own script averages over energy, so counts and shares are approximate.", "A shell's centre is the mean energy of the middle 80% of its filled states, over all its element's atoms, and its marks are the means around their 10% and 90% points. Its count includes its share of the bonds, so a formally empty shell has one too.", "Energies are from the Fermi level, and states are counted down to −17 eV. A shell may have gaps between its marks, so its centre is a mean and needn't be a level. Weight in a distant band can pull a mark far out, and the centre too.", "Densities of states are of both spins, and are converged to about 5%, except beside narrow peaks and in dips. Those at the Fermi level are averaged over about 0.1 eV, so beside a steep edge they take in its tail.", "The rest of the states lies in shells that aren't named, such as most elements' outer s, or in no orbital, as between the atoms. Most metals' empty p shells aren't projected on, so their neighbours' counts and shares take in part of that weight.", "The d shell of Sc is wide enough to take in part of the neighbours' states, so its weight in the filled states and at the Fermi level can be too high.", "These states are calculated without spin–orbit coupling, which would split Te 5p."], "values": {"filled_shells": {"Sc 3d": {"electrons_per_atom": 1.9, "centre_eV": -2.81, "lower_mark_eV": null, "upper_mark_eV": -0.2}, "As 4s": {"electrons_per_atom": 1.6, "centre_eV": -11.73, "lower_mark_eV": -11.9, "upper_mark_eV": -11.1}, "As 4p": {"electrons_per_atom": 4.1, "centre_eV": -3.64, "lower_mark_eV": -5.4, "upper_mark_eV": -2.8}, "Te 5s": {"electrons_per_atom": 1.7, "centre_eV": -12.64, "lower_mark_eV": -13.3, "upper_mark_eV": -11.6}, "Te 5p": {"electrons_per_atom": 4.7, "centre_eV": -4.28, "lower_mark_eV": -5.8, "upper_mark_eV": -2.8}}, "states_at_the_fermi_level_per_eV_per_atom": 0.54, "mean_states_per_eV_per_atom_in_ranges_from_the_fermi_level": {"−1.5 to 0 eV": 0.25, "−0.3 to 0 eV": 0.48, "0 to 0.3 eV": 0.67, "0 to 1.5 eV": 1.42}, "shares_at_the_fermi_level_percent": {"Sc 3d": 89, "Te 5p": 4, "As 4p": 1, "the rest": 6}, "states_at_the_fermi_level_per_eV_per_atom_of_its_element": {"Sc 3d": 0.96, "As 4s": 0.004, "As 4p": 0.031, "Te 5s": 0.004, "Te 5p": 0.06}}, "structure": {"cell": {"a": 8.269, "b": 11.612, "c": 4.052}, "sites": [["Sc", "4g", 0.2818, 0, 0], ["Sc", "4j", 0, 0.2705, 0.5], ["As", "2c", 0.5, 0, 0.5], ["Te", "2d", 0, 0, 0.5], ["Te", "4e", 0.25, 0.25, 0]], "relaxed_in": "r²SCAN", "starting_structure": "a calculated one from the Alexandria database"}, "ground_state": {"method": "r²SCAN", "program": "our DFT code", "energy_above_hull_meV_per_atom": 49, "magnetic_order": "none"}, "notes_on_the_results": {"notes": ["Part of Sc 3d lies far down, among the s bands, which pull its lower mark down to −7.5 eV, so that isn't given as a value.", "Within 1.5 eV of the Fermi level the density of states, per eV and atom and averaged over about 0.1 eV, is highest (2.91) at +1.45 eV. Within 1.5 eV of the Fermi level it is lowest (0.010) at −1.45 eV."]}, "run_times": {"this_property": ["Our DFT code, r²SCAN single point with density of states (8 atoms, 324 k-points, 1,600-point k-mesh for the density of states): 20 s on 16 vCPUs (AMD EPYC)."]}}